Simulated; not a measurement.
{"formula": "KPbPuCl6", "space_group": "P4_2nm", "property": "orbital make-up of the electronic states", "method": {"name": "r²SCAN+U (U = 1 eV on Pu), with Löwdin's projections of the states", "program": "dft", "known_error": "We haven't tested it with a U on an f shell, and without a U another choice of orbitals often changes a share by 10 to 60% of itself, and typically moves a centre by 0.1 eV, or by 0.3 for an early metal's d and 0.7 for a metal's p."}, "notes": ["The DFT code projects the states on free atoms' orbitals, made orthogonal by Löwdin's method, and our own script averages over energy, so counts and shares are approximate.", "A shell's centre is the mean energy of the middle 80% of its filled states, over all its element's atoms, and its marks are the means around their 10% and 90% points. Its count includes its share of the bonds, so a formally empty shell has one too.", "Energies are from the valence-band top, and states are counted down to −12 eV, or −17 for K 3p, Pb 6s, Pb 6p, Pu 6d and Cl 3p. A shell may have gaps between its marks, so its centre is a mean and needn't be a level. Weight in a distant band can pull a mark far out, and the centre too.", "The U lowers the filled states of the shell that it acts on and raises the empty ones, so these figures depend on its size.", "In reality the 5f states of Pu are much changed by spin–orbit coupling and by correlation, which are left out, so their figures are only a rough guide.", "The shares of the highest filled and the lowest empty state are means over any states that are degenerate with them. Those within 0.3 eV can differ, since a flatter band nearby can outweigh that state.", "The rest of the states lies in shells that aren't named, such as most elements' outer s, or in no orbital, as between the atoms. Most metals' empty p shells aren't projected on, so their neighbours' counts and shares take in part of that weight.", "The d shell of Pu is wide enough to take in part of the neighbours' states, so its weight in the filled states can be too high.", "These states are calculated without spin–orbit coupling, which would split Pb 6p.", "The remaining notes are on the crystal's structure and ground state.", "With spin–orbit coupling a gap in r²SCAN+U is usually too narrow, so it needn't be nearer the real one than the gap without.", "r²SCAN+U can choose the wrong magnetic order, or give one to a crystal that really has none."], "caution": "The crystal's structure or ground state is in some doubt; see the notes after the results.", "structure": {"cell": {"a": 6.753, "c": 13.352}, "sites": [["K", "2a", 0, 0, 0], ["Pb", "2a", 0, 0, 0.3321], ["Pu", "2a", 0, 0, 0.6658], ["Cl", "4c", 0.1813, 0.1813, 0.5055], ["Cl", "4c", 0.1971, 0.1971, 0.8156], ["Cl", "4c", 0.2139, 0.2139, 0.1747]], "relaxed_in": "r²SCAN+U (U = 1 eV on Pu)", "starting_structure": "a calculated one from the Alexandria database"}, "values": {"filled_shells": {"K 3p": {"electrons_per_atom": 6.0, "centre_eV": -12.4, "lower_mark_eV": -12.4, "upper_mark_eV": -12.4}, "Pb 6s": {"electrons_per_atom": 2.0, "centre_eV": -6.76, "lower_mark_eV": -7.9, "upper_mark_eV": -1.4}, "Pb 6p": {"electrons_per_atom": 1.1, "centre_eV": null, "lower_mark_eV": null, "upper_mark_eV": -2.8}, "Pu 6d": {"electrons_per_atom": 1.7, "centre_eV": null, "lower_mark_eV": null, "upper_mark_eV": -2.4}, "Pu 5f": {"electrons_per_atom": 5.2, "centre_eV": -0.5, "lower_mark_eV": -2.2, "upper_mark_eV": 0.0}, "Cl 3p": {"electrons_per_atom": 5.5, "centre_eV": -2.52, "lower_mark_eV": -3.6, "upper_mark_eV": -1.7}}, "shares_within_0.3_eV_of_the_valence_band_top_percent": {"Pu 5f": 90, "Cl 3p": 9, "the rest": 1}, "shares_within_0.3_eV_of_the_conduction_band_bottom_percent": {"Pu 5f": 92, "Cl 3p": 5, "Pb 6p": 1, "the rest": 2}, "shares_of_the_highest_filled_state_percent": {"Pu 5f": 99, "Cl 3p": 1}, "shares_of_the_lowest_empty_state_percent": {"Pu 5f": 92, "Cl 3p": 3, "Pb 6p": 2, "the rest": 2}, "other_spins_edge_below_the_valence_band_top_eV": 1.21, "other_spins_edge_above_the_conduction_band_bottom_eV": 1.56, "top_and_bottom_have_opposite_spins": false}, "ground_state": {"method": "r²SCAN+U", "program": "dft", "energy_above_hull_meV_per_atom": 48, "magnetic_order": "ferromagnetic", "kind_of_order_is_decided_in_this_method": false}, "notes_on_the_results": {"notes": ["Part of Pb 6p lies far down, among the s bands, which pull its lower mark down to −14.7 eV, and can pull its centre too, which comes out at −4.89 eV, so neither is given as a value.", "Part of Pu 6d lies far down, among the s bands, which pull its lower mark down to −14.8 eV, and can pull its centre too, which comes out at −5.65 eV, so neither is given as a value.", "The highest energy at which K 3p holds most of the states is −12.36 eV, and the next band begins 4.75 eV above that.", "The remaining notes are on the crystal's structure and ground state.", "The ground state's moments on plutonium are the spins alone, without the orbital moments that spin–orbit coupling brings. The real moments on plutonium, and their order, may be quite different, or they may vanish.", "The magnetic order is undecided, since the lowest states are too close to rank with confidence.", "The electrons with a U may settle in several states, and this is the lowest that a search found in this cell."]}, "run_times": {"this_property": ["r²SCAN+U single point with density of states (18 atoms, 48 k-points, 320-point k-mesh for the density of states, spin-polarised): 3.1 min on 16 vCPUs (Intel Xeon)."]}}